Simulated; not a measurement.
{"formula": "C8H11Cl2NPtSe", "space_group": "P-1", "property": "electric field gradients and quadrupole couplings", "method": {"name": "r²SCAN+rVV10", "program": "dft", "known_error": "In our tests on 74 crystals, 83 quadrupole couplings of various elements lay typically 10% from the measured ones, and within 25% four times in five, though small ones can be far off."}, "notes": ["The gradients are for atoms at rest. Vzz is the tensor's principal value of largest size. A coupling is the size of eQVzz/h, for the isotope's tabulated quadrupole moment Q (Stone, IAEA, INDC(NDS)-0833, 2021). A site's number counts its element's sites in the structure's order.", "Spin–orbit coupling is left out, which can move the gradients at and beside Pt. In our tests it moved some heavy elements' by next to nothing, and Bi's in Bi₂Se₃ by over half.", "Our tests had no ²H, and no ¹⁴N in a molecule. Where water or a CH₃, NH₃ or NH₄ group turns, a measured coupling is an average, and can be far smaller.", "The remaining notes are on the crystal's structure and ground state.", "In a crystal of molecules, the gap in r²SCAN+rVV10 was typically 35 to 45% narrower than by G₀W₀ in our tests.", "With spin–orbit coupling a gap in r²SCAN+rVV10 is usually too narrow, so it needn't be nearer the real one than the gap without."], "caution": "Some of these results are doubtful; see the notes after them.", "structure": {"cell": {"a": 7.786, "b": 8.266, "c": 8.37, "alpha": 84.02, "beta": 87.61, "gamma": 86.13}, "sites": [["N", "2i", 0.25, 0.3233, -0.0081], ["H", "2i", 0.0403, 0.8829, 0.2095], ["H", "2i", -0.0003, 0.4053, 0.7001], ["H", "2i", 0.1239, 0.349, 0.9634], ["H", "2i", 0.1356, 0.8983, 0.6622], ["H", "2i", 0.1658, 0.1438, 0.1668], ["H", "2i", 0.216, 0.4802, 0.4836], ["H", "2i", 0.2493, 0.0678, -0.0127], ["H", "2i", 0.3238, 0.3293, 0.8873], ["H", "2i", 0.3462, 0.9705, 0.4451], ["H", "2i", 0.4621, 0.0052, 0.2106], ["H", "2i", 0.4531, 0.8542, 0.9444], ["Pt", "2i", 0.3238, 0.5003, 0.1232], ["C", "2i", 0.0549, 0.1474, 0.6958], ["C", "2i", 0.0771, 0.3106, 0.6445], ["C", "2i", 0.1529, 0.0259, 0.6243], ["C", "2i", 0.197, 0.3532, 0.5224], ["C", "2i", 0.268, 0.1553, 0.0738], ["C", "2i", 0.2729, 0.0669, 0.5011], ["C", "2i", 0.293, 0.2304, 0.4508], ["C", "2i", 0.4428, 0.1255, 0.1452], ["Se", "2i", 0.4714, 0.293, 0.2914], ["Cl", "2i", 0.1638, 0.6902, 0.9514], ["Cl", "2i", 0.4118, 0.7, 0.2714]], "relaxed_in": "r²SCAN+rVV10", "starting_structure": "a measured one from the Crystallography Open Database"}, "values": {"sites": {"N": {"Vzz_1e21_V_per_m2": 2.82, "asymmetry": 0.94, "isotope": "14N", "quadrupole_coupling_size_MHz": 1.39, "highest_NQR_line_MHz": 1.37}, "H1": {"Vzz_1e21_V_per_m2": 2.86, "asymmetry": 0.05, "isotope": "2H", "quadrupole_coupling_size_MHz": 0.197, "highest_NQR_line_MHz": 0.151}, "H2": {"Vzz_1e21_V_per_m2": 2.79, "asymmetry": 0.05, "isotope": "2H", "quadrupole_coupling_size_MHz": 0.193, "highest_NQR_line_MHz": 0.147}, "H3": {"Vzz_1e21_V_per_m2": 3.14, "asymmetry": 0.06, "isotope": "2H", "quadrupole_coupling_size_MHz": 0.217, "highest_NQR_line_MHz": 0.166}, "H4": {"Vzz_1e21_V_per_m2": 2.83, "asymmetry": 0.06, "isotope": "2H", "quadrupole_coupling_size_MHz": 0.196, "highest_NQR_line_MHz": 0.15}, "H5": {"Vzz_1e21_V_per_m2": 2.68, "asymmetry": 0.05, "isotope": "2H", "quadrupole_coupling_size_MHz": 0.185, "highest_NQR_line_MHz": 0.141}, "H6": {"Vzz_1e21_V_per_m2": 2.8, "asymmetry": 0.07, "isotope": "2H", "quadrupole_coupling_size_MHz": 0.194, "highest_NQR_line_MHz": 0.149}, "H7": {"Vzz_1e21_V_per_m2": 2.63, "asymmetry": 0.05, "isotope": "2H", "quadrupole_coupling_size_MHz": 0.182, "highest_NQR_line_MHz": 0.139}, "H8": {"Vzz_1e21_V_per_m2": 3.1, "asymmetry": 0.07, "isotope": "2H", "quadrupole_coupling_size_MHz": 0.214, "highest_NQR_line_MHz": 0.164}, "H9": {"Vzz_1e21_V_per_m2": 2.84, "asymmetry": 0.08, "isotope": "2H", "quadrupole_coupling_size_MHz": 0.196, "highest_NQR_line_MHz": 0.151}, "H10": {"Vzz_1e21_V_per_m2": 2.72, "asymmetry": 0.02, "isotope": "2H", "quadrupole_coupling_size_MHz": 0.188, "highest_NQR_line_MHz": 0.142}, "H11": {"Vzz_1e21_V_per_m2": 2.66, "asymmetry": 0.02, "isotope": "2H", "quadrupole_coupling_size_MHz": 0.184, "highest_NQR_line_MHz": 0.139}, "Pt": {"Vzz_1e21_V_per_m2": null}, "C1": {"Vzz_1e21_V_per_m2": 3.17, "asymmetry": 0.05}, "C2": {"Vzz_1e21_V_per_m2": 3.12, "asymmetry": 0.08}, "C3": {"Vzz_1e21_V_per_m2": 3.11, "asymmetry": 0.11}, "C4": {"Vzz_1e21_V_per_m2": 2.93, "asymmetry": 0.2}, "C5": {"Vzz_1e21_V_per_m2": 2.96, "asymmetry": 0.38}, "C6": {"Vzz_1e21_V_per_m2": 2.64, "asymmetry": 0.15}, "C7": {"Vzz_1e21_V_per_m2": -2.7, "asymmetry": 0.2}, "C8": {"Vzz_1e21_V_per_m2": 3.08, "asymmetry": 0.3}, "Se": {"Vzz_1e21_V_per_m2": -32.9, "asymmetry": 0.62}, "Cl1": {"Vzz_1e21_V_per_m2": 17.4, "asymmetry": 0.21, "Vzz_axis": "towards a neighbouring Pt", "isotope": "35Cl", "quadrupole_coupling_size_MHz": 34.3, "highest_NQR_line_MHz": 17.3}, "Cl2": {"Vzz_1e21_V_per_m2": 19.0, "asymmetry": 0.22, "Vzz_axis": "towards a neighbouring Pt", "isotope": "35Cl", "quadrupole_coupling_size_MHz": 37.5, "highest_NQR_line_MHz": 18.9}}}, "ground_state": {"method": "r²SCAN+rVV10", "program": "dft", "energy_above_hull_meV_per_atom": 164, "magnetic_order": "none"}, "notes_on_the_results": {"notes": ["In 10²¹ V/m², Vzz comes out as +4.34 (asymmetry 0.97) at Pt. That isn't given as a value, since it's what is left of large parts that cancel, on which our codes have disagreed.", "By Löwdin's projections, Cl1's p orbital along the axis of Vzz holds 1.66 electrons, and the two across it 1.94 each on average; Cl2's p orbital along the axis of Vzz holds 1.63 electrons, and the two across it 1.95 each on average. These counts move charge from anions to cations, so they compare only between sites with like neighbours, and to about 0.03 electron. In our tests such counts followed large changes of a gradient, but not always those of about 10%.", "Where the asymmetry is near 1, Vzz's sign and axis say little."]}, "run_times": {"this_property": ["r²SCAN+rVV10 single point with electric field gradients (48 atoms, 90 k-points): 24 s on 16 vCPUs (AMD EPYC).", "r²SCAN+rVV10 single point (48 atoms, 90 k-points): 32 s on 16 vCPUs (AMD EPYC).", "Together these used 15 vCPU-minutes."]}}